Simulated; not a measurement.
{"formula": "Ba3Pt8In", "space_group": "R3m", "property": "electric field gradients and quadrupole couplings", "method": {"name": "r²SCAN", "program": "dft", "known_error": "These runs use's own PAW data, which differ from the ground state's."}, "notes": ["The gradients are for atoms at rest. Vzz is the tensor's principal value of largest size. A coupling is the size of eQVzz/h, for the isotope's tabulated quadrupole moment Q (Stone, IAEA, INDC(NDS)-0833, 2021). A site's number counts its element's sites in the structure's order.", "Spin–orbit coupling is left out, which can move the gradients at and beside Pt and In. In our tests it moved some heavy elements' by next to nothing, and Bi's in Bi₂Se₃ by over half."], "caution": "Some of these results are doubtful; see the notes after them.", "values": {"sites": {"Ba1": {"Vzz_1e21_V_per_m2": 7.26, "asymmetry": 0.0, "isotope": "137Ba", "quadrupole_coupling_size_MHz": 41.4, "highest_NQR_line_MHz": 20.7}, "Ba2": {"Vzz_1e21_V_per_m2": -0.25, "asymmetry": 0.0, "isotope": "137Ba", "quadrupole_coupling_size_MHz": 1.42, "highest_NQR_line_MHz": 0.71}, "Ba3": {"Vzz_1e21_V_per_m2": -6.17, "asymmetry": 0.0, "isotope": "137Ba", "quadrupole_coupling_size_MHz": 35.2, "highest_NQR_line_MHz": 17.6}, "Pt1": {"Vzz_1e21_V_per_m2": -22.6, "asymmetry": 0.0, "Vzz_axis": "along c"}, "Pt2": {"Vzz_1e21_V_per_m2": -33.4, "asymmetry": 0.0, "Vzz_axis": "along c"}, "Pt3": {"Vzz_1e21_V_per_m2": -27.5, "asymmetry": 0.33, "Vzz_axis": "at 34° to its shortest bond (to Pt)"}, "Pt4": {"Vzz_1e21_V_per_m2": -27.8, "asymmetry": 0.37, "Vzz_axis": "at 35° to its shortest bond (to Pt)"}, "In": {"Vzz_1e21_V_per_m2": -1.05, "asymmetry": 0.0, "isotope": "115In", "quadrupole_coupling_size_MHz": 19.5, "highest_NQR_line_MHz": 3.26}}}, "structure": {"cell": {"a": 5.581, "c": 27.319}, "sites": [["Ba", "3a", 0, 0, 0], ["Ba", "3a", 0, 0, 0.1264], ["Ba", "3a", 0, 0, 0.5035], ["Pt", "3a", 0, 0, 0.313], ["Pt", "3a", 0, 0, 0.8139], ["Pt", "9b", 0.166, 0.834, 0.8995], ["Pt", "9b", 0.1689, 0.8311, 0.3946], ["In", "3a", 0, 0, 0.6273]], "relaxed_in": "r²SCAN", "starting_structure": "a calculated one from the Alexandria database"}, "ground_state": {"method": "r²SCAN", "program": "dft", "energy_above_hull_meV_per_atom": 34, "magnetic_order": "none"}, "notes_on_the_results": {"notes": ["By Löwdin's projections in the DFT code, Pt2's d orbitals hold 9.07 electrons, and dxy + dx²−y² − (dxz + dyz)/2 − dz² is +0.16, with z along the axis of Vzz; Pt3's d orbitals hold 9.03 electrons, and dxy + dx²−y² − (dxz + dyz)/2 − dz² is +0.16, with z along the axis of Vzz; Pt4's d orbitals hold 9.04 electrons, and dxy + dx²−y² − (dxz + dyz)/2 − dz² is +0.18, with z along the axis of Vzz. These counts move charge from anions to cations, so they compare only between sites with like neighbours, and to about 0.03 electron. A positive imbalance makes Vzz more positive, but uneven p orbitals, which aren't counted, often outweigh it.", "The gradient at Pt1, Pt2, Pt3 and Pt4 is what is left of large parts that cancel.", "At Ba1, Ba2, Ba3 and In, a coarser mesh of k-points may change the gradient by up to a quarter, or by 0.04 × 10²¹ V/m² where it is small.", "We haven't compared a gradient at Pt1, Pt2, Pt3 and Pt4 with measurement, so the known error doesn't cover it."]}, "run_times": {"this_property": ["r²SCAN single point with electric field gradients (12 atoms, 864 k-points): 1.7 min on 4 vCPUs (Intel Xeon).", "r²SCAN single point with electric field gradients on a coarser k-mesh as a check (12 atoms, 392 k-points): 90 s on 4 vCPUs (Intel Xeon).", "r²SCAN single point (12 atoms, 392 k-points): 2.4 min on 4 vCPUs (Intel Xeon).", "Together these used 22 vCPU-minutes."]}}